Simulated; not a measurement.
{"formula": "La3Ni4In7", "space_group": "C2/m", "property": "optical response and colour of a metal", "method": {"name": "r²SCAN", "program": "dft", "known_error": "In our tests on 21 metals, its reflectance near 633 nm missed the measured one by 4 percentage points in the median, but by 19 to 28 in copper, TiN and AuAl₂, and in an earlier test by 38 in VN."}, "notes": ["The spectrum is that of independent particles, without local fields or spin–orbit coupling. The free electrons' damping isn't calculated, but taken as 0.1 eV. The transitions between bands are smeared by 0.1 eV, and their lifetimes, which would smooth peaks and dips, are left out.", "A reflectance is a flat surface's at normal incidence, and the colour is that of its mirror reflection in daylight. They and ε are means over polarisations. The film is free-standing and has that mean ε, and the sunlight is AM1.5G. The sphere is far smaller than the wavelength, and a value for a range is a mean over photon energy.", "r²SCAN misplaces the f levels of La, so the transitions from or to them are unreliable.", "The lowest plasmon is taken as the first energy at which ε₁ rises through zero with an ε₂ under 2, or under 5 if that zero is sharp. The strongest peak of energy loss can lie far higher. Over 8 eV ε₁ often grazes zero, so the plasmon can be many eV wide, and another zero could have counted. Its energy hasn't been tested against measurement."], "structure": {"cell": {"a": 16.481, "b": 4.444, "c": 9.928, "beta": 123.39}, "sites": [["La", "2a", 0, 0, 0], ["La", "4i", 0.3102, 0, 0.2988], ["Ni", "4i", 0.1177, 0, 0.8421], ["Ni", "4i", 0.3339, 0, 0.7186], ["In", "2c", 0, 0, 0.5], ["In", "4i", 0.1642, 0, 0.4251], ["In", "4i", 0.3202, 0, 0.971], ["In", "4i", 0.4922, 0, 0.7189]], "relaxed_in": "r²SCAN", "starting_structure": "a calculated one from the Alexandria database"}, "values": {"unscreened_plasma_energy_of_free_electrons_eV": 2.96, "least_unscreened_plasma_energy_over_polarisations_eV": 2.23, "polarisation_of_plasmon_and_onset": "in the direction in which the crystal conducts best", "lowest_plasmon_eV": 12.25, "interband_onset_eV": null, "reflectance_percent": {"450 nm": 51, "550 nm": 53, "633 nm": 58, "650 nm": 59}, "permittivity_at_633_nm": {"ε1": -5.7, "ε2": 17}, "interband_ε2": {"0.5 eV": 76, "0.75 eV": 59, "1 eV": 48, "1.25 eV": 35, "1.5 eV": 29, "2 eV": 17, "3 eV": 12, "5 eV": 6.9}, "plasmonic_quality_−ε1/ε2_at_633_nm": 0.33, "colour_CIELAB": {"L*": 78, "a*": 2, "b*": 3, "C*": 4}, "sunlight_absorbed_by_an_opaque_piece_percent": 39, "daylight_through_a_10_nm_film_percent": 28, "width_of_hyperbolic_range_eV": 0.0, "absorption_of_a_small_sphere_in_water_um2_per_um3": {"400 to 700 nm": 18, "700 to 1350 nm": 4.7}, "mean_interband_ε2_from_800_to_2500_nm": 48}, "ground_state": {"method": "r²SCAN", "program": "dft", "energy_above_hull_meV_per_atom": 43, "magnetic_order": "none"}, "notes_on_the_results": {"notes": ["The free electrons' plasma energy is 2.96 eV (3.9 along b, 2.5 at 57° from c and 2.2 at 24° from a). The plasmon is given for light polarised in the direction in which the crystal conducts best. With the transitions between bands, the lowest plasmon lies at 12.25 eV, where that polarisation's ε₁ rises through zero and ε₂, with the free electrons' part, is 0.50.", "For light polarised in the direction in which the crystal conducts best, the ε₂ of the transitions between bands is already over 1 at 0.3 eV, the lowest energy that is looked at, so no onset is given. A clear window, in which it stays under 1 just above the plasmon, is looked for only where the plasmon lies under 5 eV.", "At 633 nm, by axis, ε is −11 + 19i at 22° from a, −5.0 + 17i along b and −1.5 + 15i at 55° from c. Depending on the polarisation, the reflectance runs from 51 to 66%, a contrast of 14 points by the unrounded values.", "The absorption of a small sphere of it in water has no strong, clear peak between 0.5 and 5 eV, but rises to 75 μm² per μm³ by 5 eV. The sphere's plasmon needs ε₁ near −3.5 and a small ε₂.", "From 0.3 eV, the lowest energy that is looked at, to 1.04 eV, ε₁ is negative for one polarisation and positive for another, and that is the widest of several such stretches. But to count as hyperbolic it has to be larger in size than ε₂ in both, and no such range is 0.05 eV wide. Within that stretch it comes nearest at 0.52 eV, where ε is −24 + 72i along b and 27 + 84i at 26° from c."]}, "run_times": {"this_property": ["r²SCAN single point with independent-particle optics (14 atoms, 225 k-points, 242 bands, k·p interpolation between the k-points): 2.1 min on 16 vCPUs (AMD EPYC)."]}}